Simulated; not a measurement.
{"formula": "Mn2BrCl4", "space_group": "Fdd2", "property": "relaxed structure and formation energy", "method": {"name": "r²SCAN+U+rVV10 (U = 1.7 eV on Mn)", "program": "dft", "known_error": "On oxides and halides with a U in our tests, it missed measured formation enthalpies by 0.03 eV per atom and volumes by 2% on average. Its competing phases and elements may have used any of our builds. Put on one zero, their energies agreed within 0.13 meV per atom in nine of ten, but about one magnetic run in fifty ended in another state."}, "notes": ["A learned potential took the relaxation's first steps, and DFT finished it. No distortion of lower symmetry was looked for, except any that an order of spins or orbitals brings, so the crystal may be unstable against one.", "The hull is built from a list of measured and predicted phases of these elements, in the same method. Most of those were relaxed by a learned potential and then loosely by DFT, which in a few left the potential's cell as it was.", "The energies of the metals with a U, and of O₂, F₂ and Cl₂, each have a shift that is fitted to measured formation enthalpies.", "A label such as Cl1 counts that element's sites, in the structure's order.", "The formation energy is relative to Mn's fitted energy, solid Br₂ and Cl₂'s fitted energy.", "Our list of phases has no other structure of this formula, so none was compared.", "r²SCAN+U+rVV10 can choose the wrong magnetic order, or give one to a crystal that really has none."], "caution": "Some of these results are doubtful; see the notes after them.", "structure": {"cell": {"a": 12.386, "b": 16.221, "c": 6.694}, "sites": [["Mn", "16b", 0.1292, 0.0782, 0], ["Br", "8a", 0, 0, 0.2214], ["Cl", "16b", 0.0417, 0.104, 0.6814], ["Cl", "16b", 0.0415, 0.2, 0.139]], "relaxed_in": "r²SCAN+U+rVV10 (U = 1.7 eV on Mn)", "before_relaxation": {"source": "a calculated one from the Alexandria database", "space_group": "Fdd2", "cell": {"a": 12.951, "b": 16.048, "c": 7.47}, "sites": [["Mn", "16b", 0.1216, 0.0801, 0], ["Br", "8a", 0, 0, 0.2021], ["Cl", "16b", 0.0371, 0.1106, 0.7189], ["Cl", "16b", 0.0546, 0.2024, 0.1426]]}}, "values": {"formation_energy_eV_per_atom": -1.275, "energy_above_hull_meV_per_atom": 126, "band_gap_eV": 0.0, "states_at_fermi_level_per_eV_per_atom": 0.17, "unenhanced_sommerfeld_coefficient_mJ_per_K2_per_mol_of_atoms": 0.41, "density_g_per_cm3": 3.28, "volume_Å3_per_atom": 24.02, "magnetic_order": "antiferromagnetic", "kind_of_order_is_decided_in_this_method": true, "net_moment_μB_per_formula_unit": 0.0, "dimensions_of_bonding": 3, "is_polar": true, "nearest_neighbours_Å": {"Mn–Cl": 2.34, "Mn–Br": 2.52}, "neighbours": {"Mn": "4 Cl at 2.34 to 2.44 Å and 1 Br at 2.52 Å [distorted MnCl₄Br square pyramid]", "Br": "2 Mn at 2.52 Å (108° apart)", "Cl1": "2 Mn at 2.34 and 2.43 Å (107° apart)", "Cl2": "2 Mn at 2.42 and 2.44 Å (129° apart)"}, "shortest_distances_of_other_pairs_Å": {"Mn–Mn": 3.83}, "lowest_mixture_of_other_formulas": [{"formula": "MnCl2", "space_group": "R-3m", "share_of_atoms": 0.857, "formation_energy_eV_per_atom": -1.635, "structure_is_from": "the Materials Project"}, {"formula": "Br2", "share_of_atoms": 0.143}], "energy_above_that_mixture_meV_per_atom": 126}, "notes_on_the_results": {"notes": ["The states at the Fermi level are averaged over about 0.1 eV. Its bands overlap so little that this average may be what gives it most of them, so they and the Sommerfeld coefficient are only rough.", "Through its 1 Br and 4 Cl, Mn shares corners with 5 Mn (Mn–Cl/Br–Mn 107 to 129°).", "Occupations of the d shells' natural orbitals, out of 1 for each spin, with U = 1.7 eV on Mn: Mn, majority 1.00 × 3, 0.99, 0.84 and minority 0.16, 0.10, 0.05 × 2, 0.03.", "The electrons with a U may settle in several states, and this is the lowest that a search found in this cell.", "It has no gap, as the valence and conduction bands overlap, by at least 0.15 eV.", "The crystal comes out as a metal with its U, which suits insulators: a U favours moments, and an order of charges or orbitals that would open a gap can be missed."]}, "run_times": {"relaxation_and_ground_state": ["The learned potential PET-OMat, first guess at the structure, which DFT may not use (14 atoms): 7 s on 4 vCPUs (AMD EPYC).", "r²SCAN+U+rVV10 single point, 4 runs (14 atoms, 3×3×3 k-mesh, spin-polarised): from 24 s to 33 s (light settings) on 4 vCPUs (Intel Xeon), summing to 2.0 min.", "r²SCAN+U+rVV10 single point, 20 runs (spin-polarised): from 13 s (14 atoms, 75 k-points, light settings) to 55 s (14 atoms, 256 k-points) on 16 vCPUs, summing to 9.9 min.", "r²SCAN+U+rVV10 search for the lowest filling of the orbitals, 2 runs (14 atoms, spin-polarised, light settings): 48 s (12 k-points) and 3.0 min (2×2×2 k-mesh) on 4 vCPUs (Intel Xeon).", "r²SCAN+U+rVV10 relaxation, 3 runs (14 atoms, spin-polarised): from 25 s (108 k-points, 2 steps) to 45 s (63 k-points, 8 steps) on 16 vCPUs (Intel Xeon), summing to 1.9 min.", "r²SCAN+U+rVV10 single point with band energies, 2 runs (14 atoms, 256 k-points, spin-polarised): 98 s (bands at 224 k-points) and 1.9 min (bands at 85 k-points) on 16 vCPUs (Intel Xeon).", "Together these used 4.5 vCPU-hours."]}}